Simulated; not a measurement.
{"formula": "GaP", "space_group": "P6_3mc", "property": "point defect", "of": {"defect": "interstitial Ga"}, "method": {"name": "DD-RSH-CAM supercell at one k-point, with the atoms held where r²SCAN left them after a search in PBEsol, and corrected for its size", "program": "VASP 6.6.1, with our DFT code for the band gap and the permittivities, and pydefect 0.10.1 for the correction", "known_error": "This sort of defect wasn't checked systematically, but donors' levels deeper than 0.1 eV were 0.4 eV from measured ones on average, and anion vacancies' 0.2 eV."}, "notes": ["Charges from +3 to +1 were calculated, in a supercell of 48 atoms whose images lie 10.0 Å apart. There, at one mean-value k-point, away from Γ, VASP relaxed ten defect structures with PBEsol, and then, with r²SCAN, the best at each charge that the defect held. A relaxation stops, often at its first step in the second functional, once it is predicted to gain under 4 meV more in the first or 8 meV in the second, and that gain is counted. One that runs out of steps may have up to 50 meV left. The size correction (after Kumagai and Oba) uses a static permittivity of 10.9 to 11.6 by axis.", "Each charge's spin was chosen in PBEsol, at a k-point that splits degenerate levels, so a higher one may be the true one. Only the nearest neighbours are listed, so longer bonds may be left out.", "A shallow level's depth isn't the hybrid's own, since the model takes its mass and permittivity from the study in r²SCAN.", "The remaining notes are on the crystal's structure and ground state.", "The gap in r²SCAN is typically 20 to 30% too narrow, by our tests."], "caution": "Some of these results are doubtful; see the notes after them.", "structure": {"cell": {"a": 3.844, "c": 6.334}, "sites": [["Ga", "2b", "1/3", "2/3", 0], ["P", "2b", "1/3", "2/3", 0.3739]], "relaxed_in": "r²SCAN", "starting_structure": "a calculated one from the Open Quantum Materials Database"}, "values": {"host_band_gap_eV": 2.29, "stable_charges": [2, 1, 0], "further_charges_may_be_stable": true, "transition_levels": [{"charges": "+2/+1", "above_valence_band_eV": 0.0, "below_conduction_band_eV": 2.29}, {"charges": "+1/0", "above_valence_band_eV": 2.27, "below_conduction_band_eV": 0.02, "kind": "shallow donor"}]}, "ground_state": {"method": "r²SCAN", "program": "our DFT code", "energy_above_hull_meV_per_atom": 10, "magnetic_order": "none"}, "notes_on_the_results": {"notes": ["VASP then ran DD-RSH-CAM on two of the defect's structures and on the perfect cell, with the atoms held. Those are the states that were stable in r²SCAN or might become so, and the hybrid hasn't tested any other charge. The valence-band top is the perfect cell's highest level, moved by r²SCAN's step from its k-point to the true top, and the gap of 2.3 eV is DD-RSH-CAM's by our DFT code. DD-RSH-CAM's share of exact exchange falls from 100% at short range to 11% at long range, which is the inverse of the crystal's electronic permittivity, and is half way between at 0.4 Å.", "As the Fermi level rises through the gap, the defect's charge goes from +2 to +1, then 0. (+2/+1) lies 0.00 eV above the valence-band top and 2.29 eV below the conduction-band bottom. (+1/0) is shallow: no supercell had that charge, and a hydrogen-like model with a calculated band mass of 0.2 free-electron masses binds it by roughly 0.022 eV. No negative state was found to be stable in the gap.", "Counting from the valence-band top, the study from r²SCAN's energies, in HSE06's gap of 2.2 eV, has (+1/0) shallow, about 0.022 eV from the conduction-band bottom by a hydrogen-like model.", "At a charge of +2, with one unpaired electron and 40% of the atoms' spin on one Ga, it has 3 P at 2.47 to 2.51 Å and 3 Ga at 2.69 Å. At a charge of +1, it has 6 P at 2.55 to 2.96 Å and 6 Ga at 2.65 to 3.09 Å.", "No run was made at a charge of 0, so a deeper state there isn't ruled out. No run was made at a negative charge, since the search stops where PBEsol shows no level of the defect's own for more electrons, so such a state isn't ruled out. That near the valence-band top, and at so high a charge, (+2/+1) may not lie in the gap at all, given the error of the correction for the cell's size.", "The remaining notes are on the crystal's structure and ground state.", "The crystal lies 10 meV per atom above another structure of this formula, a measured one (COD 9008846) in space group F-43m."]}, "run_times": {"this_property": ["Our DFT code, r²SCAN DFPT permittivity and Born charges with their ground state (4 atoms, 245 k-points, 600-point k-mesh for the density and further k-points of its own for the field's response): 7 s on 16 vCPUs (AMD EPYC).", "Our DFT code, RPA@r²SCAN dielectric matrix at one q-point with its ground state (4 atoms, 2×2×2 k-mesh, 727 empty bands, 150 eV screening cutoff): 6 s on 4 vCPUs (AMD EPYC).", "Our DFT code, DD-RSH-CAM single point (4 atoms, 144 k-points): 11 s on 16 vCPUs (AMD EPYC).", "Our DFT code, DD-RSH-CAM's screened stand-in single point with band energies (4 atoms, 144 k-points, bands at 2 k-points): 16 s on 16 vCPUs (AMD EPYC).", "Our DFT code, r²SCAN single point (4 atoms, 144 k-points): 5 s on 4 vCPUs (Intel Xeon Platinum 8375C).", "Our DFT code, HSE06 single point with band energies (4 atoms, 144 k-points, bands at 2 k-points): 13 s on 16 vCPUs (AMD EPYC).", "Our DFT code, r²SCAN single point with band energies (4 atoms, 320 k-points, bands at 4 k-points): 5 s on 4 vCPUs (AMD EPYC).", "Our DFT code, r²SCAN DFPT Γ-point phonons, permittivity and Born charges with their ground state (4 atoms, 245 k-points, 600-point k-mesh for the density and further k-points of its own for the field's response): 34 s on 4 vCPUs (AMD EPYC).", "pydefect, finite-size charge corrections, 15 runs: 2 to 3 s each on 4 vCPUs (AMD EPYC), summing to 34 s.", "Its runs, timed or not, include those on the perfect crystal, and the semilocal search for the defect's structures."]}}